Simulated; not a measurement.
{"formula": "Li2LaAlO4", "space_group": "I-42m", "property": "electric field gradients and quadrupole couplings", "method": {"name": "r²SCAN", "program": "dft", "known_error": "In our tests on 74 crystals, 83 quadrupole couplings of various elements lay typically 10% from the measured ones, and within 25% four times in five, though small ones can be far off."}, "notes": ["The gradients are for atoms at rest. Vzz is the tensor's principal value of largest size. A coupling is the size of eQVzz/h, for the isotope's tabulated quadrupole moment Q (Stone, IAEA, INDC(NDS)-0833, 2021).", "The remaining notes are on the crystal's structure and ground state.", "The gap in r²SCAN is typically 20 to 30% too narrow, by our tests."], "caution": "Some of these results are doubtful; see the notes after them.", "structure": {"cell": {"a": 5.196, "c": 6.659}, "sites": [["Li", "4d", 0, 0.5, 0.25], ["La", "2a", 0, 0, 0], ["Al", "2b", 0, 0, 0.5], ["O", "8i", 0.1988, 0.1988, 0.3491]], "relaxed_in": "r²SCAN", "starting_structure": "a calculated one from the Alexandria database"}, "values": {"sites": {"Li": {"Vzz_1e21_V_per_m2": 0.33, "asymmetry": 0.0, "isotope": "7Li", "quadrupole_coupling_size_MHz": 0.32, "highest_NQR_line_MHz": 0.16}, "La": {"Vzz_1e21_V_per_m2": 1.33, "asymmetry": 0.0, "isotope": "139La", "quadrupole_coupling_size_MHz": 6.6, "highest_NQR_line_MHz": 1.42}, "Al": {"Vzz_1e21_V_per_m2": 0.29, "asymmetry": 0.0, "Vzz_axis": "along c", "isotope": "27Al", "quadrupole_coupling_size_MHz": 1.03, "highest_NQR_line_MHz": 0.31}, "O": {"Vzz_1e21_V_per_m2": -0.65, "asymmetry": 0.95, "isotope": "17O", "quadrupole_coupling_size_MHz": 0.402, "highest_NQR_line_MHz": 0.107}}}, "ground_state": {"method": "r²SCAN", "program": "dft", "energy_above_hull_meV_per_atom": 23, "magnetic_order": "none"}, "notes_on_the_results": {"notes": ["By Löwdin's projections, Al's p orbital along the axis of Vzz holds 0.45 electrons, and the two across it 0.45 each on average. These counts move charge from anions to cations, so they compare only between sites with like neighbours, and to about 0.03 electron. In our tests an imbalance of under 0.2 electron followed the gradient poorly.", "Where the asymmetry is near 1, Vzz's sign and axis say little."]}, "run_times": {"this_property": ["r²SCAN single point with electric field gradients (8 atoms, 432 k-points): 12 s on 4 vCPUs (Intel Xeon).", "r²SCAN single point (8 atoms, 432 k-points): 11 s on 4 vCPUs (Intel Xeon).", "Together these used 92 vCPU-seconds."]}}